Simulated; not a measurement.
{"fragment": "Ru(acac)", "formula": "RuC5H7O2", "covered_by": "O*, 22 in the cell, or 13.6 a nm²", "abbreviations": {"acac": "acetylacetonate, C5H7O2"}, "face": "RuAl(100)", "about": "Part of a network of reactions for the thermal atomic layer deposition of RuAl on itself. The slab was cut from the crystal at rev-vdW-DF2's lattice (a = 2.993 Å), and is 8.8 Å thick, with its lowest 57% of atoms held and Al outermost. In rev-vdW-DF2 it had the lowest surface energy of 8 endings of 5 low-index faces that aren't polar, each in its smallest cell, at chemical potentials midway between those of the film's equilibria with its two neighbouring solids. In rev-vdW-DF2's tests of this slab with Cl, CO and an adatom, a finer k-mesh than the energies' moved an energy of adsorption by up to 0.02 eV (0.9%), a wider cell (where the site was the same) by 0.02 eV (0.9%), and more held layers by 0.02 eV (1.2%), where the percentages are of those energies' mean size.", "method": "Plane-wave PAW DFT in our DFT code. rev-vdW-DF2 made the structures and vibrations, from starts that learned potentials proposed, and r²SCAN+rVV10, optB88-vdW and RPBE are single points on those structures. optB88-vdW is close kin to rev-vdW-DF2, so their agreement shows little. RPBE has no dispersion, so it binds large fragments too weakly, to the slab and to each other. A star marks what is adsorbed. Energies are electronic, with no zero-point energy unless they say so. PET-MAD ran with D3 dispersion. The slab is Al72Ru54, with its lowest 72 atoms held, in a cell of 1.61 nm² by 27.5 Å, with a dipole correction. Its k-mesh is 2×2 shifted for structures and 3×3 for energies, which are extrapolated from a Gaussian smearing of 0.2 eV. Each energy had a search for lower electronic states. rev-vdW-DF2's also tested for a magnet, and the other methods have spin only where it found one. In a bond or a structure the slab's atoms are marked (s) and the layer's (l), and z is from the slab's highest atom under the layer alone. Atoms count as bonded within 1.22 times the sum of their covalent radii plus 0.1 Å, and hollows of different stacking aren't told apart. Wavenumbers are with the slab held still, so by the reduced mass the stretch of a bond to one of its atoms is too low, by up to about half where that atom is much the lighter. The layer is held still too, so the stretch of a heavy atom's bond to one of its light atoms can be several times too low. The layer's copies are spectators, and whatever the equation names is added to them. Every structure has that same count, which stay whole on the slab but are arranged anew, and its energy is taken against the layer alone, as its own search arranged it, which needn't be the lowest way. What is added can squeeze the spectators into the rest of a small cell, which can cost more than on a wide face at this coverage. Only a metal atom that is added, bare or in a complex, may bond to spectators, and not if one of its ligands is their like. Any other bond to one counts as another species, and so as another step. Whether such a layer would form, or last at a process's temperature, isn't tested here.", "the_layer_alone_in_rev-vdW-DF2": {"copies_by_their_bonds": {"O to 3 Al": 8, "O to 3 Al and 1 Ru": 5, "O to 2 Al and 1 Ru": 4, "O to 2 Al": 3, "O to 2 Al and 2 Ru": 1, "O to 3 Al and 2 Ru": 1}, "it_rebuilds_the_face": "It moves atoms of the slab by up to about 1.7 Å."}, "known_errors": ["Against 9 binding energies of H, O and small molecules on Ru, Rh and Ir, derived from measurements, the mean absolute error was 0.33 eV (29% of the mean size) in rev-vdW-DF2, 0.49 (43%) in r²SCAN+rVV10, 0.33 (29%) in optB88-vdW and 0.29 (25%) in RPBE. In rev-vdW-DF2, all of them were too strong. RPBE's error is mostly that of NH₃ and two alkanes, which it binds too weakly or not at all. In rev-vdW-DF2, 7 differences between them of over 0.2 eV (0.61 on average) were 25% off, and 100% had the right sign. So rev-vdW-DF2 missed our pass mark (0.2 eV and 25%, with differences under 50% off and 85% right in sign). Trends between faces are barely tested. No measured case had a halogen, a precursor or a large ligand, or was on Mo or a compound.", "In all 26 whole reactions that were checked against tabulated enthalpies (of metal halides, carbonyls and RuO₄), all four methods put the way from the gaseous precursor to the film too far uphill, by a mean 1.6 to 1.9 eV a molecule (47% to 57% of the mean size). Their spread doesn't show this error, and how it's shared among the steps is unknown.", "That check is of clean faces. Among spectators only two values were checked, water's binding among O on Ru and CO's barrier to burning among O on Rh (with 0.44 of a layer, against the measured 0.5), and the mean absolute error was 0.18 eV (20% of the mean size) in rev-vdW-DF2, 0.33 (37%) in r²SCAN+rVV10, 0.18 (21%) in optB88-vdW and 0.27 (30%) in RPBE. These are too few for a pass.", "A lower arrangement may exist. A fragment that is no step's reactant has seldom had such a start.", "Of 161 random states and tops on covered faces, a search twice as long from another seed found one lower by over 0.1 eV for 29 (18%), by 1.12 eV at most, and only a higher one for 25. It found one for 1 of the 2 that had none.", "In 14 random cases with no spin in the narrower cells, VASP's r²SCAN+rVV10 gave the saddles' heights over their two ends within 0.008 eV of this program's on average (1.0% of their mean size), and 0.04 eV at worst."], "search": "The learned potential PET-MAD relaxed 124 starts, and then 64 changes to the lowest. Some were set aside, as two spectators came within bonding distance (43 starts); one of the slab's atoms left its site (18 starts); it bonded to a spectator (6 starts); it broke up (2 starts). Another learned potential relaxed the lowest again. DFT relaxed 2 of the proposed structures.", "reaction": "Ru(solid) + 5 CH4(g) + 2 H2O(g) → Ru(acac)* + 8.5 H2(g)", "its_energy_eV": {"covered": {"rev-vdW-DF2": 3.73, "r²SCAN+rVV10": 4.16, "optB88-vdW": 3.39, "RPBE": 6.05, "range": "2.66 eV, 61% of their mean size (0.77 eV without RPBE)", "signs": "agree"}, "clean": {"rev-vdW-DF2": 4.02, "r²SCAN+rVV10": 4.9, "optB88-vdW": 3.61, "RPBE": 5.66}}, "rise_from_the_clean_face_eV": {"rev-vdW-DF2": -0.3, "r²SCAN+rVV10": -0.73, "optB88-vdW": -0.22, "RPBE": 0.38, "range": "1.11 eV, 272% of their mean size (0.51 eV without RPBE)", "signs": "differ, but only by RPBE's"}, "in_rev-vdW-DF2": {"bonded": "Ru to 4 Al and 3 Ru; O to 1 Al; O to 2 Al; Ru to a spectator's O", "bonded_on_the_clean_face": "Ru to 4 Al and 1 Ru; O to 1 Al (×2)", "bonds_to_the_slab_Å": {"Ru1–Ru(s)": [2.34, 2.46, 3.1], "Ru1–Al(s)": [2.64, 2.87, 2.89, 3.06], "O7–Al(s)": [1.87], "O15–Al(s)": [1.88, 2.18]}, "own_bonds_Å": {"C2–C6": 1.49, "Ru1–O7": 2.38, "C6–O7": 1.3, "C6–C8": 1.41, "C8–C10": 1.39, "C10–C11": 1.49, "C10–O15": 1.32}, "bader_charge_e": -0.83, "bader_charges_e": {"Ru1": 0.11, "C2": 0.01, "C6": 0.74, "O7": -1.29, "C8": -0.01, "C10": 0.68, "C11": 0.02, "O15": -1.39}, "work_function_eV": {"the_layer_alone": 4.97, "with_it": 4.22}, "to_the_nearest_spectators_Å": ["Ru1–O(l) 2.13", "Ru1–O(l) 2.50", "O15–O(l) 2.68"], "structure_Å": "Ru1 0.00 0.00 -0.69; C2 0.10 0.22 3.21; H3 -0.86 0.76 3.25; H4 0.78 0.86 2.62; H5 0.51 0.06 4.21; C6 -0.05 -1.05 2.45; O7 -0.74 -0.96 1.35; C8 0.53 -2.25 2.91; H9 0.85 -2.25 3.96; C10 0.78 -3.41 2.20; C11 1.24 -4.67 2.85; H12 2.25 -4.92 2.49; H13 1.24 -4.59 3.95; H14 0.58 -5.50 2.54; O15 0.66 -3.47 0.88; Ru(s) -0.57 -2.68 -2.15; Ru(s) -0.57 1.39 -2.49; Ru(s) 1.54 -0.72 -2.46; Al(s) -1.79 -1.79 0.05; Al(s) 1.52 -2.65 -0.57; Al(s) -2.65 1.07 -0.48; Al(s) 2.86 -0.06 -0.27; Al(s) -0.83 -4.51 -0.33; O(l) 1.55 0.99 0.39; O(l) -1.31 1.83 0.39; O(l) -2.02 -3.37 0.88"}, "notes": ["Some of the clean face's values are from a cell of another width."], "doubts": ["Some of these results are doubtful; see the notes after them."], "notes_on_the_results": {"doubts": ["Ru(acac)*, with the layer, moves an atom of the slab by about 2.24 Å, so it doesn't simply lie on the face as that was cut.", "Ru(acac)* has an atom of Ru sunk below the slab's outer ones. Sites under a face weren't sought, so another face's or fragment's may have been missed."]}, "run_times": ["a search for a fragment's layers with the learned potential PET-MAD (162 atoms): 6,074 s on 16 vCPUs (Intel Xeon).", "anneals by molecular dynamics, and relaxations with a learned potential, and not DFT (148 atoms): 126 s on one shared H100.", "relaxations with a learned potential, and not DFT, 2 runs (148 to 163 atoms): 3 to 4 s each on one shared H100.", "rev-vdW-DF2 relaxation of a slab in our DFT code, 7 runs (148 to 163 atoms): 203 to 1,032 s each on 16 vCPUs (AMD EPYC, Intel Xeon).", "rev-vdW-DF2 single point on a slab in our DFT code, with a search for lower electronic states, 6 runs (148 to 163 atoms): 42 to 1,449 s each on 16 vCPUs (AMD EPYC, Intel Xeon).", "a search for a fragment's poses with the learned potential PET-MAD (141 atoms): 929 s on 16 vCPUs (AMD EPYC).", "a search for a fragment's poses among spectators with the learned potential PET-MAD (163 atoms): 1,596 s on 16 vCPUs (Intel Xeon).", "r²SCAN+rVV10 single point on a slab in our DFT code, with a search for lower electronic states, 3 runs (148 to 163 atoms): 194 to 858 s each on 16 vCPUs (AMD EPYC, Intel Xeon).", "optB88-vdW single point on a slab in our DFT code, with a search for lower electronic states, 3 runs (148 to 163 atoms): 91 to 336 s each on 16 vCPUs (AMD EPYC, Intel Xeon).", "RPBE single point on a slab in our DFT code, with a search for lower electronic states, 3 runs (148 to 163 atoms): 63 to 110 s each on 16 vCPUs (AMD EPYC).", "rev-vdW-DF2 force constants of an adsorbate by finite differences in our DFT code, 3 runs (163 atoms): 1,138 to 2,120 s each on 16 vCPUs (AMD EPYC, Intel Xeon)."]}